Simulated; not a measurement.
{"formula": "Sc2Rh3Au3", "space_group": "Pmmm", "property": "plasma frequency and Fermi velocity", "method": {"name": "r²SCAN", "program": "The DFT code and BoltzTraP2 26.3.1", "known_error": "In our tests on 28 metals, its plasma frequencies missed the measured ones by 13% in the median and were mostly too high, most of all in the magnets Fe and FeSn, at 1.7 and 2.6 times the measured."}, "notes": ["BoltzTraP2 interpolated the bands from 1800 irreducible k-points. The sums over the Fermi surface are at 300 K, without spin–orbit coupling. The plasma frequency is Drude's, unscreened. All electrons are taken to have one mean free path λ, which isn't calculated. Correlations that make electrons heavier are left out."], "values": {"plasma_frequency_eV": 3.9, "rms_fermi_velocity_1e5_m_per_s": 3.26, "resistivity_times_mean_free_path_1e-16_ohm_m2": 12.0, "lowest_plasma_frequency_eV": 3.42, "highest_plasma_frequency_eV": 4.44, "resistivity_times_mean_free_path_along_best_axis_1e-16_ohm_m2": 9.55, "resistivity_times_mean_free_path_along_worst_axis_1e-16_ohm_m2": 16.2}, "structure": {"cell": {"a": 4.043, "b": 4.091, "c": 7.784}, "sites": [["Sc", "2q", 0, 0, 0.2365], ["Rh", "1b", 0.5, 0, 0], ["Rh", "1d", 0.5, 0, 0.5], ["Rh", "1e", 0, 0.5, 0], ["Au", "1g", 0, 0.5, 0.5], ["Au", "2t", 0.5, 0.5, 0.2452]], "relaxed_in": "r²SCAN", "starting_structure": "a calculated one from the Alexandria database"}, "ground_state": {"method": "r²SCAN", "program": "dft", "energy_above_hull_meV_per_atom": 0, "magnetic_order": "none"}, "notes_on_the_results": {"notes": ["The plasma frequency is 4.44 eV along b, 3.78 along a and 3.42 along c, with a root mean square of 3.90. On their own k-mesh, these sums have 0.88 states per eV and atom at the Fermi level.", "The resistivity times λ is 9.55 × 10⁻¹⁶ Ω m² along b, 11.9 along a and 16.2 along c, with a harmonic mean of 12.0."]}, "run_times": {"this_property": ["r²SCAN single point with band energies (8 atoms, 392 k-points, bands at 115 k-points): 22 s on 4 vCPUs (AMD EPYC).", "r²SCAN single point with band energies, 7 runs (8 atoms, 392 k-points): from 12 s (bands at 276 k-points) to 16 s (bands at 320 k-points) on 16 vCPUs (AMD EPYC), summing to 1.7 min.", "BoltzTraP2, band interpolation and Boltzmann transport, 4 runs (8 atoms, 6 bands): from 5 s (115 irreducible k-points) to 25 s (1,800 irreducible k-points) on 4 vCPUs (AMD EPYC), summing to 43 s.", "Together these used 32 vCPU-minutes."]}}